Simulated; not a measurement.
{"formula": "Tl2Mn3Cl8", "space_group": "C2/m", "property": "altermagnetism and spin splitting", "method": {"name": "r²SCAN+U+rVV10 (U = 1.7 eV on Mn)", "program": "dft", "known_error": "Its classing of a given order agreed with a second analysis for all 137 antiferromagnets in our tests, so it is as sure as the calculated order and structure."}, "notes": ["The values leave out spin–orbit coupling.", "The remaining notes are on the crystal's structure and ground state.", "In our tests on five chlorides and bromides, the gap in r²SCAN with a U was up to 1.5 eV too narrow.", "With spin–orbit coupling a gap in r²SCAN+U+rVV10 is usually too narrow, so it needn't be nearer the real one than the gap without.", "r²SCAN+U+rVV10 can choose the wrong magnetic order, or give one to a crystal that really has none."], "values": {"is_altermagnet": false, "largest_spin_moment_within_a_sphere_μB": 4.48}, "structure": {"cell": {"a": 15.258, "b": 7.496, "c": 6.521, "beta": 107.13}, "sites": [["Tl", "4i", 0.2649, 0, 0.8342], ["Mn", "2a", 0, 0, 0], ["Mn", "4h", 0, 0.2605, 0.5], ["Cl", "4i", 0.0962, 0, 0.3976], ["Cl", "4i", 0.394, 0, 0.5497], ["Cl", "8j", 0.0938, 0.2355, 0.8888]], "relaxed_in": "r²SCAN+U+rVV10 (U = 1.7 eV on Mn)", "starting_structure": "a calculated one from the Alexandria database"}, "ground_state": {"method": "r²SCAN+U+rVV10", "program": "dft", "energy_above_hull_meV_per_atom": 40, "magnetic_order": "antiferromagnetic"}, "notes_on_the_results": {"notes": ["In the calculated order, spins are opposed in all of the Mn2–Mn2 pairs at 3.59 Å and in none of the Mn1–Mn2 pairs at 3.80 Å. An element's sites are numbered as they come in the structure. The real crystal's pattern can be another.", "It isn't an altermagnet, since a translation takes one spin's atoms to the other's, which makes the two spins' bands the same at every k-point. None of the orders that were searched is one."]}}